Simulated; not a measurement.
{"material": "amorphous SiO₂/largely crystalline HfO₂ with an oxide layer of 75% Ag and 25% C", "family": "dipole layers between amorphous silica and largely crystalline hafnia", "design": {"dopant": "C", "codopant": "Ag", "share": 75}, "added_cations_1e14_per_cm2": {"Ag": 5.44, "C": 1.81}, "method": "Learned potentials made this structure. NEP89 quenched the two films, and PET-MAD relaxed them, and then, with every mass set to 25 u, melted the middle of the stack at 5000 K, held it at 3200 K for 4.5 ps, cooled it to 1400 K in 9 ps and then to 100 K, and relaxed it. r²SCAN at 500 eV (PAW, Γ point, dipole correction) then relaxed it for up to 12 steps, towards 0.12 eV/Å. Atoms tagged 0 stayed where the potentials put them, and those tagged 2 moved as one body. The undoped stacks' and crystalline oxides' values were calculated beforehand in the DFT code, with the same PAW files. A threshold shift is the vacuum step of a blank, which is the same stack with a layer of HfO₂, less this stack's. In trials with C alone, no chain of bonds joined the silica to the hafnia in 12 of 16 cells. The shift of such a cell is that of two separate faces with the oxide between them, and not of a bonded gate stack. About half of the carbon was free CO₂.", "check_against_measurements": "This method missed its check: for six elements, differences between mean shifts were 0.32 V off, where 0.25 was allowed and predicting no change gives 0.44. That supports a large change's direction, and not its size. The other quantities are unchecked. No measured shift was compared for Ag. No measured shift was compared for C.", "limits": "There is no silicon channel, gate metal or fixed charge, and the layer was put at the interface by hand. The potentials have no explicit long-range electrostatics. PET-MAD's energies favour large dipoles more than r²SCAN's do, so it probably exaggerates differences between layers. The slab's free faces can set its gap. The melt's height is fixed by an assumed volume for each oxide, which the added thickness mostly repeats.", "note": "This is one small glass. Its step scatters from glass to glass by 0.6 to 1.2 V, depending on the layer, so only the mean of many is a prediction. A state's shares are as the DFT code divides it among the atoms, and another division would give other shares.", "zero_of_the_shifts": "The blank only adds HfO₂ to HfO₂, which should shift nothing, yet its vacuum step lies 0.26 ± 0.05 V from that of the stack with no layer, for an unknown cause. So the zero of these shifts is unsure by about that much, and those from the blank were mostly more negative than the measured ones.", "threshold_shift_of_all_cells_V": {"mean": -0.906, "standard_error": 0.093, "cells": 125, "mean_from_the_stack_with_no_layer": -0.631}, "r2SCAN": {"vacuum_step_hafnia_less_silica_eV": -0.983, "slab_gap_eV": 1.847, "highest_filled_state_shares": {"O": 0.44, "Si": 0.0, "Hf": 0.03, "C": 0.0, "Ag": 0.53}, "lowest_empty_state_shares": {"O": 0.32, "Si": 0.02, "Hf": 0.02, "C": 0.01, "Ag": 0.63}, "threshold_shift_V": -0.576, "largest_force_left_eV_per_angstrom": 0.092, "dopants": {"Ag": {"effective_coordination_number": 2.25, "oxygen_bond_angstrom": 2.224, "share_of_its_oxygens_on_Si": 0.46, "share_of_its_oxygens_on_Hf": 0.62}, "C": {"effective_coordination_number": 2.98, "oxygen_bond_angstrom": 1.284, "share_of_its_oxygens_on_Si": 0.17, "share_of_its_oxygens_on_Hf": 0.83}}, "Si_O_Si_bridges": 43, "oxygens_on_one_Si": 10, "O_O_bonds": 0}, "structure_from_the_learned_potentials": {"cell_angstrom": [10.5, 10.5, 29.0], "elements": "O O Si O O O O Si Si O O Si O O O Si O O Si Si Si O O Si O O O Si O O Si Si O O O O O Si Si O O O Si Si O O Si O O Si O O O O O O O O O Si O Si Si O O O O Si Si O O Si O Hf O Hf O Hf Hf O O Hf Hf O O O O Hf O O O O O O O Hf O Hf O Hf O Hf O O Hf O O Hf O O O Hf O Hf O O O O O Hf O O O Hf O O O O Hf Hf O Hf Hf Hf O O O Hf O O O O O Hf O O C Ag O O Ag O Ag Ag C O Ag O Ag", "tags": "011101000101001110010010000011001100010010101110111010100001101011110111112211121121222211222112111112122111222222221111121112121221121222211222111111111111111", "positions_angstrom": [[2.293, 9.936, 7.221], [7.313, 0.38, 10.414], [2.212, 8.714, 13.088], [2.599, 5.717, 10.741], [10.026, 10.475, 7.426], [9.434, 7.07, 12.335], [7.614, 9.796, 6.117], [3.198, 8.731, 6.626], [0.568, 2.601, 8.694], [4.282, 1.504, 12.683], [9.346, 1.275, 5.329], [3.699, 0.399, 11.71], [1.461, 1.271, 8.702], [9.196, 4.045, 5.46], [6.104, 3.5, 12.377], [6.89, 5.688, 9.637], [0.183, 8.455, 16.043], [6.15, 9.936, 8.273], [1.002, 10.329, 8.12], [8.766, 3.546, 10.417], [3.392, 6.002, 7.502], [3.493, 7.612, 7.779], [9.54, 4.746, 11.157], [0.441, 7.893, 5.826], [5.853, 1.203, 6.311], [0.282, 7.858, 7.468], [1.754, 5.787, 7.569], [6.083, 5.442, 6.768], [5.715, 5.582, 10.746], [4.621, 0.258, 10.358], [0.398, 6.431, 8.278], [9.341, 2.633, 6.25], [7.573, 4.197, 9.537], [3.972, 3.552, 10.743], [2.081, 8.043, 5.554], [0.166, 2.857, 7.152], [4.703, 9.292, 6.144], [2.966, 4.413, 9.802], [6.062, 10.117, 6.656], [10.09, 9.16, 5.245], [4.126, 5.202, 12.791], [6.029, 2.026, 8.772], [2.632, 5.703, 12.393], [9.2, 10.286, 6.021], [0.801, 9.58, 9.583], [1.575, 3.689, 9.393], [0.711, 10.207, 11.074], [9.614, 5.577, 7.682], [9.777, 0.362, 11.452], [5.044, 4.421, 11.679], [9.721, 2.604, 9.528], [6.267, 6.156, 8.211], [2.422, 7.131, 13.133], [4.55, 5.86, 6.301], [2.05, 0.716, 11.34], [10.116, 6.56, 5.314], [7.469, 5.895, 5.995], [5.995, 3.833, 6.772], [8.076, 2.392, 7.229], [5.993, 0.536, 9.486], [3.519, 9.464, 12.518], [9.087, 5.544, 6.106], [8.233, 0.925, 11.638], [3.85, 4.76, 8.472], [0.938, 9.05, 12.178], [1.499, 4.699, 12.926], [3.925, 9.469, 18.151], [9.446, 6.372, 10.93], [6.465, 2.39, 7.254], [8.379, 2.542, 11.595], [0.177, 6.658, 9.846], [6.132, 0.507, 16.337], [6.578, 4.448, 20.121], [8.524, 0.75, 19.693], [4.712, 0.299, 21.746], [8.204, 1.561, 23.325], [10.073, 6.895, 19.646], [1.337, 5.798, 19.664], [5.997, 1.95, 13.767], [6.45, 2.712, 23.754], [4.871, 4.078, 18.219], [6.128, 8.294, 18.258], [9.95, 4.147, 22.222], [8.492, 2.295, 18.109], [4.712, 5.549, 21.74], [9.957, 0.271, 23.699], [1.201, 0.304, 21.741], [4.706, 6.809, 23.322], [6.573, 1.781, 19.962], [8.125, 7.746, 18.261], [9.96, 7.962, 23.752], [8.208, 8.277, 21.938], [4.709, 8.276, 21.933], [6.316, 9.624, 19.842], [1.73, 8.9, 18.383], [4.705, 1.561, 23.325], [5.703, 1.333, 17.708], [4.709, 5.595, 19.508], [6.266, 6.918, 19.862], [6.624, 3.197, 18.494], [9.216, 10.357, 17.858], [1.202, 1.562, 23.323], [0.654, 2.39, 17.887], [1.201, 3.028, 21.932], [1.204, 6.812, 23.318], [9.621, 3.302, 15.886], [7.608, 1.027, 15.79], [9.987, 4.044, 17.765], [6.461, 0.271, 23.696], [4.704, 3.023, 21.93], [2.954, 5.519, 23.684], [9.957, 9.399, 22.225], [8.2, 5.555, 21.741], [2.953, 4.142, 22.22], [8.202, 3.028, 21.934], [1.196, 5.552, 21.738], [6.321, 9.459, 16.713], [10.049, 1.673, 20.279], [8.104, 4.86, 18.106], [10.028, 8.588, 18.447], [2.615, 4.159, 20.074], [2.954, 7.959, 23.75], [3.049, 9.467, 20.117], [4.855, 0.629, 19.574], [5.028, 6.7, 17.615], [6.455, 5.519, 23.698], [10.328, 4.23, 19.873], [6.454, 7.961, 23.755], [9.38, 1.343, 16.49], [6.46, 9.394, 22.227], [8.212, 0.304, 21.743], [1.362, 2.384, 19.77], [8.082, 6.11, 19.677], [6.453, 4.146, 22.224], [5.116, 0.8, 15.15], [9.952, 2.713, 23.752], [2.954, 0.27, 23.692], [8.206, 6.809, 23.326], [2.953, 2.711, 23.75], [3.063, 6.72, 19.587], [9.7, 9.506, 20.118], [1.207, 8.279, 21.928], [9.951, 5.52, 23.694], [2.958, 9.395, 22.225], [0.313, 0.113, 15.456], [8.054, 6.7, 10.116], [2.865, 9.239, 18.879], [2.922, 6.269, 16.964], [7.448, 0.731, 13.021], [1.793, 9.165, 14.649], [5.608, 5.12, 16.084], [0.917, 5.454, 17.65], [10.023, 6.985, 14.319], [7.895, 4.575, 13.84], [0.724, 9.417, 15.394], [3.105, 1.507, 19.559], [0.212, 4.168, 14.407], [6.392, 3.462, 15.045], [1.694, 2.712, 12.183]]}, "structure_after_r2SCAN": {"cell_angstrom": [10.5, 10.5, 29.0], "elements": "O O Si O O O O Si Si O O Si O O O Si O O Si Si Si O O Si O O O Si O O Si Si O O O O O Si Si O O O Si Si O O Si O O Si O O O O O O O O O Si O Si Si O O O O Si Si O O Si O Hf O Hf O Hf Hf O O Hf Hf O O O O Hf O O O O O O O Hf O Hf O Hf O Hf O O Hf O O Hf O O O Hf O Hf O O O O O Hf O O O Hf O O O O Hf Hf O Hf Hf Hf O O O Hf O O O O O Hf O O C Ag O O Ag O Ag Ag C O Ag O Ag", "tags": "011101000101001110010010000011001100010010101110111010100001101011110111112211121121222211222112111112122111222222221111121112121221121222211222111111111111111", "positions_angstrom": [[2.293, 9.936, 7.221], [7.491, 0.409, 10.277], [2.447, 8.529, 13.006], [2.673, 5.606, 10.733], [10.026, 10.475, 7.426], [9.516, 7.142, 12.299], [7.614, 9.796, 6.117], [3.198, 8.731, 6.626], [0.568, 2.601, 8.694], [4.252, 1.378, 12.77], [9.346, 1.275, 5.329], [3.799, 0.293, 11.706], [1.461, 1.271, 8.702], [9.196, 4.045, 5.46], [6.153, 3.209, 12.214], [6.882, 5.632, 9.64], [0.59, 8.004, 15.977], [6.15, 9.936, 8.273], [1.002, 10.329, 8.12], [8.781, 3.514, 10.459], [3.392, 6.002, 7.502], [3.493, 7.612, 7.779], [9.471, 4.746, 11.242], [0.441, 7.893, 5.826], [5.853, 1.203, 6.311], [0.282, 7.858, 7.468], [1.754, 5.787, 7.569], [6.083, 5.442, 6.768], [5.702, 5.418, 10.73], [4.781, 0.254, 10.408], [0.398, 6.431, 8.278], [9.341, 2.633, 6.25], [7.604, 4.153, 9.545], [3.972, 3.375, 10.638], [2.081, 8.043, 5.554], [0.166, 2.857, 7.152], [4.703, 9.292, 6.144], [2.986, 4.327, 9.77], [6.062, 10.117, 6.656], [10.09, 9.16, 5.245], [4.157, 4.858, 12.77], [6.029, 2.026, 8.772], [2.725, 5.51, 12.366], [9.2, 10.286, 6.021], [0.868, 9.522, 9.556], [1.566, 3.689, 9.366], [0.837, 10.08, 11.077], [9.614, 5.577, 7.682], [9.912, 0.251, 11.453], [5.081, 4.173, 11.6], [9.73, 2.613, 9.53], [6.267, 6.156, 8.211], [2.667, 6.96, 13.031], [4.55, 5.86, 6.301], [2.172, 0.59, 11.306], [10.116, 6.56, 5.314], [7.469, 5.895, 5.995], [5.995, 3.833, 6.772], [8.076, 2.392, 7.229], [6.09, 0.54, 9.476], [3.715, 9.306, 12.4], [9.087, 5.544, 6.106], [8.374, 0.83, 11.577], [3.85, 4.76, 8.472], [1.131, 8.926, 12.173], [1.496, 4.617, 12.877], [4.323, 8.923, 18.002], [9.43, 6.372, 10.937], [6.465, 2.39, 7.254], [8.536, 2.454, 11.642], [0.166, 6.605, 9.847], [6.483, -0.018, 16.206], [7.021, 3.855, 20.028], [8.959, 0.154, 19.606], [5.17, -0.336, 21.632], [8.662, 0.926, 23.211], [10.524, 6.307, 19.523], [1.797, 5.212, 19.567], [6.103, 1.693, 13.689], [6.908, 2.077, 23.64], [5.35, 3.538, 18.08], [6.641, 7.727, 18.092], [10.408, 3.512, 22.109], [8.916, 1.725, 18.079], [5.17, 4.914, 21.627], [10.415, -0.364, 23.586], [1.659, -0.33, 21.628], [5.164, 6.174, 23.209], [6.977, 1.178, 19.886], [8.595, 7.142, 18.096], [10.418, 7.327, 23.638], [8.666, 7.642, 21.825], [5.167, 7.641, 21.82], [6.785, 9.03, 19.679], [2.16, 8.294, 18.311], [5.163, 0.926, 23.212], [6.094, 0.763, 17.614], [5.182, 5.023, 19.394], [6.733, 6.345, 19.727], [7.049, 2.595, 18.426], [9.608, 9.78, 17.762], [1.66, 0.927, 23.21], [1.075, 1.814, 17.787], [1.659, 2.394, 21.819], [1.662, 6.177, 23.205], [9.981, 2.755, 15.824], [7.961, 0.525, 15.721], [10.431, 3.473, 17.694], [6.919, -0.364, 23.583], [5.162, 2.388, 21.817], [3.412, 4.884, 23.571], [10.415, 8.764, 22.112], [8.658, 4.92, 21.628], [3.411, 3.507, 22.106], [8.66, 2.393, 21.821], [1.654, 4.917, 21.625], [6.659, 8.915, 16.534], [10.505, 1.056, 20.182], [8.544, 4.28, 18.021], [10.471, 8.021, 18.324], [3.055, 3.55, 19.961], [3.412, 7.324, 23.637], [3.545, 8.837, 20.001], [5.278, 0.005, 19.472], [5.473, 6.178, 17.505], [6.913, 4.884, 23.584], [10.785, 3.63, 19.782], [6.912, 7.326, 23.642], [9.722, 0.808, 16.42], [6.918, 8.76, 22.114], [8.67, -0.331, 21.63], [1.801, 1.781, 19.66], [8.541, 5.528, 19.574], [6.911, 3.511, 22.111], [5.453, 0.388, 15.058], [10.41, 2.078, 23.638], [3.412, -0.365, 23.579], [8.664, 6.174, 23.213], [3.411, 2.076, 23.636], [3.524, 6.118, 19.482], [10.133, 8.9, 20.006], [1.665, 7.644, 21.815], [10.409, 4.886, 23.581], [3.416, 8.76, 22.112], [0.573, -0.352, 15.328], [8.018, 6.665, 10.146], [3.309, 8.648, 18.762], [3.362, 5.7, 16.829], [7.527, 0.519, 12.892], [2.168, 8.83, 14.615], [6.105, 4.762, 15.974], [1.374, 4.86, 17.556], [10.123, 6.595, 14.226], [8.162, 4.311, 13.623], [1.07, 8.989, 15.326], [3.536, 0.894, 19.47], [0.408, 3.819, 14.391], [6.752, 3.122, 14.874], [1.862, 2.575, 12.246]]}, "run_times": ["melt and quench of 2 cells with the learned potential PET-MAD, 64 runs (159 atoms): 2,135 to 7,452 s each on 4 vCPUs (AMD EPYC, Intel Xeon).", "r²SCAN relaxation, 126 runs (159 atoms): 114 to 886 s each on 16 vCPUs (AMD EPYC, Intel Xeon).", "HSE06 single point, 4 runs (159 atoms): 567 to 666 s each on 16 vCPUs (AMD EPYC, Intel Xeon)."]}